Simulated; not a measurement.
{"formula": "Cr2AlC", "space_group": "P6_3/mmc", "property": "relaxed structure and ground state", "method": {"name": "rVV10", "program": "VASP 6.6.1", "in_general": "The crystal is relaxed with density functional theory in VASP, a plane-wave PAW code, using rVV10, a nonlocal van der Waals functional, with spin. DFT starts from a learned potential's guess (PET-MAD or PET-OMat) where that lies near the starting structure, and from the starting structure too where the guess goes far. A few collinear magnetic orders are tried wherever a moment survives, and the relaxation keeps the starting symmetry unless such an order lowers it. All this is at 0 K, for perfectly ordered crystals, without zero-point energy, spin–orbit coupling or a Hubbard U. VASP gives the energies, forces and stresses, and our own optimiser moves the atoms and the cell, with the stress corrected for the finite cutoff.", "caveats": ["This functional's exchange is a GGA's, which makes a magnetic insulator's gap far too narrow, or closes it. In our test rev-vdW-DF2 gave NiCl₂ 1.0 eV, where HSE06 gave 4.2."]}, "notes": ["This functional's exchange is a GGA's, which makes a magnetic insulator's gap far too narrow, or closes it. In our test rev-vdW-DF2 gave NiCl₂ 1.0 eV, where HSE06 gave 4.2."], "values": {"volume_Å3_per_atom": 11.27, "density_g_per_cm3": 5.27, "formation_energy_eV_per_atom": -0.117, "band_gap_eV": 0.0, "magnetic_order": "antiferromagnetic", "net_spin_moment_μB_per_formula_unit": 0.0, "largest_atomic_spin_moment_μB": 0.53}, "structure": {"cell": {"a": 2.856, "c": 12.759}, "sites": [["Cr", "4f", "1/3", "2/3", 0.5854], ["Al", "2c", "1/3", "2/3", 0.25], ["C", "2a", 0, 0, 0]], "relaxed_in": "rVV10", "starting_structure": "a calculated one from the Materials Project", "before_relaxation": {"space_group": "P6_3/mmc", "cell": {"a": 2.825, "c": 12.601}, "sites": [["Cr", "4f", "1/3", "2/3", 0.5851], ["Al", "2c", "1/3", "2/3", 0.25], ["C", "2a", 0, 0, 0]]}}, "notes_on_the_results": {"notes": ["Relaxed Cr₂AlC: space group P6_3/mmc, 8 atoms in the primitive cell, 11.27 Å³ per atom, 5.27 g/cm³", "Neighbours: Cr has 3 C at 1.98 Å, 3 Al at 2.67 Å and 9 Cr (3 at 2.73 and 6 at 2.86 Å). Al has 6 Cr at 2.67 Å and 6 Al at 2.86 Å [anticuboctahedron]. C has 6 Cr at 1.98 Å [CCr₆ octahedron].", "Formation energy: −0.117 eV per atom, from antiferromagnetic bcc Cr (space group Im-3m), fcc Al (space group Fm-3m) and graphite (space group P6_3/mmc).", "Magnetism: antiferromagnetic, with no net moment. Spins are opposed in 2/3 of the Cr–Cr pairs at 2.73 Å and in 2/3 at 2.86 Å. The spins form alternating (110) layers, 1.4 Å apart. The moments within atomic spheres, whose radii are about 0.4 of each atom's shortest bond and so grow with it, are Cr ±0.53 μB. DFT often gives a metal weak moments that the real one lacks, so these may not be real.", "This is the lowest state found from 16 collinear starts. On the structure relaxed from parallel spins, rougher runs with fewer k-points give the states these energies in meV per Cr, by the share of Cr–Cr pairs that are opposed: this order (2/3 at 2.73 Å), −3.5; 1/3 at 2.73 Å (0.3 μB on Cr), −0.4; no moments, 0. With each relaxed and with the full k-points, this state lies 5.8 meV per Cr below the state without moments.", "Band gap (rVV10): none, so it is a metal. The density of states at the Fermi level, averaged over about 0.1 eV, is 0.69 per eV per atom."]}, "run_times": {"this_calculation": ["VASP, rVV10 single point, 15 runs (8 atoms): from 29 s (363 k-points, light settings) to 3.2 min (363 k-points, spin-polarised, light settings) on 16 vCPUs, summing to 20 min.", "VASP, rVV10 single point, 7 runs (16 atoms, spin-polarised): from 2.5 min (216 k-points, light settings) to 7.2 min (392 k-points) on 32 vCPUs, summing to 29 min.", "The learned potential PET-OMat, finite-difference Hessian to precondition DFT's relaxation, 7 runs: from 10 s (8 atoms) to 15 s (16 atoms) on 4 vCPUs (Intel Xeon), summing to 84 s.", "VASP, rVV10 relaxation, 4 runs (8 atoms): from 1.9 min (363 k-points, 3 steps) to 6.3 min (300 k-points, spin-polarised, 6 steps) on 16 vCPUs, summing to 16 min.", "VASP, rVV10 relaxation, 3 runs (16 atoms, spin-polarised): from 6.2 min (108 k-points, 3 steps) to 19 min (100 k-points, 7 steps) on 32 vCPUs, summing to 39 min.", "VASP, rVV10 single point with band energies (16 atoms, 392 k-points, bands at 138 k-points, spin-polarised): 13 min on 32 vCPUs (AMD EPYC).", "Together these used 53 vCPU-hours."]}}